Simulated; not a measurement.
{"formula": "Ba5AuP", "space_group": "P2_1/m", "property": "magnetic moments under pressure", "method": {"name": "r²SCAN+rVV10, from cells of slightly less and more volume with the shape and atoms relaxed, at 0 K", "program": "dft", "known_error": "In our tests of r²SCAN on three strongly magnetic metals, the net moment's fall with pressure was within 12% of the measured one in two of them, but three times too small in YFe₂, and in 29 crystals whose d ln m/d ln V was 1 or more, another meta-GGA found no magnetic order in half, and typically differed by a factor of two in the rest."}, "notes": ["Its molecules, chains or layers are only weakly bound to one another, so the modulus, and any slope per GPa, is rough.", "The values leave out spin–orbit coupling.", "The remaining notes are on the crystal's structure and ground state.", "r²SCAN+rVV10 can give a metal moments that are too large, or that the real one lacks, and can choose the wrong order."], "values": {"log_moment_slope_with_log_volume": -0.35, "hydrostatic_bulk_modulus_GPa": 13.2}, "structure": {"cell": {"a": 8.385, "b": 4.458, "c": 18.32, "beta": 89.16}, "sites": [["Ba", "2e", 0.0398, 0.25, 0.2107], ["Ba", "2e", 0.1236, 0.25, 0.5887], ["Ba", "2e", 0.4074, 0.25, 0.8039], ["Ba", "2e", 0.6053, 0.25, 0.6002], ["Ba", "2e", 0.7822, 0.25, 0.9987], ["Au", "2e", 0.6621, 0.25, 0.3258], ["P", "2e", 0.0901, 0.25, 0.8946]], "relaxed_in": "r²SCAN+rVV10", "starting_structure": "a calculated one from the Alexandria database"}, "ground_state": {"method": "r²SCAN+rVV10", "program": "dft", "energy_above_hull_meV_per_atom": 34, "magnetic_order": "ferrimagnetic"}, "notes_on_the_results": {"notes": ["With 2% less and more volume (steps of 0.02 in ln V), and the shape and atoms relaxed, in the same magnetic order, the pressure changes by +0.27 and −0.26 GPa, which is a bulk modulus of 13.2 GPa. Each 1% of volume changes a by 0.40%, b by 0.23% and c by 0.37%, and the angles too.", "The integral of the spin density's size, which is 0.32 μB per atom, changes by +0.72% when squeezed and by −0.68% when stretched, so d ln m/d ln V is −0.35."]}, "run_times": {"this_property": ["r²SCAN+rVV10 relaxation in a fixed cell, 9 runs (14 atoms, 140 k-points, spin-polarised): from 60 s (1 step) to 4.8 min (4 steps) on 16 vCPUs, summing to 22 min."]}}